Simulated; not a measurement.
{"series": "Crystals of M(bipy)(hfac)3 (bipy is c1ccnc(c1)-c1ccccn1; hfac is FC(F)(F)C(=O)C=C([O-])C(F)(F)F)", "what_changes": "the metal M, or the crystal's form", "about": "These values are gathered from the members' own records, and the series may have further members that aren't given here. A pair of members is compared in the methods that have both. The methods disagree on it if two put it in opposite orders, each by more than any stated margin, and it's otherwise too close to tell if one is within that margin. Signs are counted likewise. A percentage is null where the mean size is within the margin. Agreement between methods doesn't show that they're right.", "quantities": [{"quantity": "the static energy of sublimation, in kJ/mol", "methods_and_checks": ["Plane-wave PAW DFT in VASP 6.6.1, at 520 eV, without spin–orbit coupling. rev-vdW-DF2 relaxed the crystal, with its cell and in its starting symmetry unless a mode at Γ proved clearly unstable, and the free molecule. r²SCAN-D4, r²SCAN+rVV10 and, in all but the dearest crystals, PBE0-D4 are single points on those structures. The compound is taken to stay this crystal and to evaporate whole: melting, other crystal forms, the loss of a ligand and decomposition weren't calculated, so a value doesn't show that it can be sublimed. In a check against measurements, rev-vdW-DF2 met our marks for enthalpies and temperatures, but missed our mark for changes between like compounds. They're mostly halides, carbonyls, cyclopentadienyls and β-diketonates, with no amide or alkoxide. Some vibrations, single points and gases' shapes were redone after its first scores. On 69 measured crystals the enthalpy's mean error was 13% in rev-vdW-DF2, 13% in r²SCAN-D4, 19% in r²SCAN+rVV10 and 11% in PBE0-D4, with biases of +8%, +3%, +17% and +3%. Part of that is the measurements', as two of one compound differ by 13% on average, in the 39 that have several. In rev-vdW-DF2 the change between 92 like pairs was off by 14 kJ/mol (81% of its mean size), with the right sign in 40 of the 53 changes of 10 kJ/mol or more. On 29, the kelvins at which a measured pressure is reached were off by 8%, 12%, 8% and 12%, in that order of methods, and the pressures by a mean 1.0, 1.6, 1.0 and 1.7 powers of ten. For the 16 metal-organics, hypothetical packings included, log10 of the calculated pressure over the measured one averaged +1.2, +1.9, +0.1 and +2.4, and 9 M(acac)3's entropies of sublimation were 12 to 20% too high, which r²SCAN+rVV10's high enthalpies offset. Hypothetical packings were off by 24% in 25 enthalpies and 15% in 6 temperatures, in rev-vdW-DF2. The worst temperature, ZrBr4's, was off by -44%."], "members": [{"member": "Y(bipy)(hfac)3 in P2_1/c, hypothetical, packed as its analogue in COD 4335317", "rev-vdW-DF2": 165.2, "r²SCAN-D4": 160.7, "r²SCAN+rVV10": 196.3}, {"member": "La(bipy)(hfac)3 in P-1, hypothetical, packed as its analogue in COD 4335318", "rev-vdW-DF2": 173.0, "r²SCAN-D4": 168.5, "r²SCAN+rVV10": 204.1, "PBE0-D4": 152.8}, {"member": "Gd(bipy)(hfac)3 in P-1, hypothetical, packed as its analogue in COD 4335318", "rev-vdW-DF2": 166.8, "r²SCAN-D4": 163.0, "r²SCAN+rVV10": 198.1, "PBE0-D4": 145.7}, {"member": "Tb(bipy)(hfac)3 in P-1, COD 4335318", "rev-vdW-DF2": 166.0, "r²SCAN-D4": 161.6, "r²SCAN+rVV10": 197.3, "PBE0-D4": 144.2}, {"member": "Dy(bipy)(hfac)3 in P2_1/c, COD 4335317", "rev-vdW-DF2": 165.6, "r²SCAN-D4": 161.3, "r²SCAN+rVV10": 196.7}, {"member": "Ho(bipy)(hfac)3 in P2_1/c, COD 4335319", "rev-vdW-DF2": 163.7, "r²SCAN-D4": 158.6, "r²SCAN+rVV10": 194.6}, {"member": "Lu(bipy)(hfac)3 in P2_1/c, hypothetical, packed as its analogue in COD 4335317", "rev-vdW-DF2": 160.3, "r²SCAN-D4": 155.1, "r²SCAN+rVV10": 191.0}], "agreement": {"margin": 2.0, "all methods": {"on_each_member's_sign": {"agree": 7, "disagree": 0}, "on_each_pair's_order": {"agree": 13, "disagree": 0, "too_close_to_tell": 8}}, "r²SCAN-D4 against rev-vdW-DF2": {"on_each_member's_sign": {"agree": 7, "disagree": 0}, "on_each_pair's_order": {"agree": 13, "disagree": 0, "too_close_to_tell": 8}, "mean_difference": -4.54, "mean_absolute_difference_as_percent_of_the_mean_size": 2.7, "mean_absolute_difference_in_changes_between_members_as_percent_of_their_mean_size": 13.1}, "r²SCAN+rVV10 against rev-vdW-DF2": {"on_each_member's_sign": {"agree": 7, "disagree": 0}, "on_each_pair's_order": {"agree": 13, "disagree": 0, "too_close_to_tell": 8}, "mean_difference": 31.1, "mean_absolute_difference_as_percent_of_the_mean_size": 18.7, "mean_absolute_difference_in_changes_between_members_as_percent_of_their_mean_size": 5.8}, "PBE0-D4 against rev-vdW-DF2": {"on_each_member's_sign": {"agree": 3, "disagree": 0}, "on_each_pair's_order": {"agree": 2, "disagree": 0, "too_close_to_tell": 1}, "mean_difference": -21.0, "mean_absolute_difference_as_percent_of_the_mean_size": 12.5, "mean_absolute_difference_in_changes_between_members_as_percent_of_their_mean_size": 22.9}}}]}